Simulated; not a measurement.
{"formula": "CaTiIr", "space_group": "P4/nmm", "property": "electric field gradients and quadrupole couplings", "method": {"name": "r²SCAN", "program": "our DFT code", "known_error": "In our tests on 74 crystals, none a known magnet or with a U, 83 quadrupole couplings lay typically 10% from the measured ones, but small ones can be far off, and in four salts with nearly degenerate d orbitals Fe's Mössbauer splittings were mostly 1.6 to 3 times too large."}, "notes": ["The gradients are for atoms at rest. Vzz is the tensor's principal value of largest size. A coupling is the size of eQVzz/h, for the isotope's tabulated quadrupole moment Q (Stone, IAEA, INDC(NDS)-0833, 2021). The gradients are calculated with harder PAW data than usual, which can change the gradients at elements other than Ir by about a tenth.", "Spin–orbit coupling is left out, which can move the gradients at and beside Ir. In our tests it moved some heavy elements' by next to nothing, and Bi's in Bi₂Se₃ by over half.", "The gradient at Ir is less sure than the known error says. In our repeats of gradients over 0.3 × 10²¹ V/m² that passed our other checks, our DFT code's and VASP's sizes differed by over a quarter at 17 of 48 sites of Ni and 12 of 44 of Ir, against 4% of all others."], "caution": "Some of these results are doubtful; see the notes after them.", "structure": {"origin_choice": 2, "cell": {"a": 4.28, "c": 7.248}, "sites": [["Ca", "2c", 0.25, 0.25, 0.3547], ["Ti", "2a", 0.75, 0.25, 0], ["Ir", "2c", 0.25, 0.25, 0.8161]], "relaxed_in": "r²SCAN", "starting_structure": "a calculated one from the Alexandria database"}, "values": {"sites": {"Ca": {"Vzz_1e21_V_per_m2": -0.73, "asymmetry": 0.0, "isotope": "43Ca", "quadrupole_coupling_size_MHz": 0.717, "highest_NQR_line_MHz": 0.154}, "Ti": {"Vzz_1e21_V_per_m2": 2.63, "asymmetry": 0.0, "isotope": "49Ti", "quadrupole_coupling_size_MHz": 15.7, "highest_NQR_line_MHz": 3.37}}}, "ground_state": {"method": "r²SCAN", "program": "our DFT code", "energy_above_hull_meV_per_atom": 24, "magnetic_order": "ferromagnetic", "kind_of_order_is_decided_in_this_method": false}, "notes_on_the_results": {"notes": ["The run for the nuclei lost most of the crystal's weak moments, so its values aren't those of the magnetic state.", "By Löwdin's projections, Ir's d orbitals hold 8.14 electrons, and dxy + dx²−y² − (dxz + dyz)/2 − dz² is −0.07, with z along the axis of Vzz. These counts move charge from anions to cations, so they compare only between sites with like neighbours, and to about 0.03 electron. A positive imbalance makes Vzz more positive, but uneven p orbitals, which aren't counted, often outweigh it.", "At Ca and Ti, a coarser mesh of k-points may change the gradient by up to a quarter, or by 0.04 × 10²¹ V/m² where it is small.", "The remaining notes are on the crystal's structure and ground state.", "The magnetic order is undecided, since the lowest states are too close to rank with confidence. DFT often gives a metal weak moments that the real one lacks, so this one's may not be real."]}, "run_times": {"this_property": ["Our DFT code, r²SCAN single point with electric field gradients, 2 runs (6 atoms, spin-polarised, 800 eV cutoff): 2.4 min (1,440 k-points) and 3.8 min (3,072 k-points) on 16 vCPUs (AMD EPYC).", "Our DFT code, r²SCAN single point (6 atoms, 640 k-points, spin-polarised): 82 s on 4 vCPUs (AMD EPYC).", "Together these used 1.7 vCPU-hours."]}}